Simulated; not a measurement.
{"formula": "YHfCoAs2", "space_group": "P6_3mc", "property": "relaxed structure and formation energy", "method": {"name": "r²SCAN", "program": "dft", "known_error": "On compounds other than oxides and halides in our tests, it missed measured formation enthalpies by 0.06 eV per atom and volumes by 1.6% on average. Its competing phases and elements may have used any of our builds. Put on one zero, their energies agreed within 0.13 meV per atom in nine of ten, but about one magnetic run in fifty ended in another state."}, "notes": ["A learned potential took the relaxation's first steps, and DFT finished it. No distortion of lower symmetry was looked for, except any that an order of spins or orbitals brings, so the crystal may be unstable against one.", "The values with spin–orbit coupling rest on a further run, with no atom moved. All the others leave it out.", "The hull is built from a list of measured and predicted phases of these elements, in the same method. Most of those were relaxed by a learned potential and then loosely by DFT, which in a few left the potential's cell as it was.", "In our tests the cohesive energies of 22 transition metals missed by 0.4 eV per atom on average, and a compound carries its elements' errors in proportion.", "A label such as As1 counts that element's sites, in the structure's order.", "Our list of phases has no other structure of this formula, so none was compared.", "r²SCAN puts the magnetic metals Cr, Fe and Co too low in energy beside many of their compounds, so one that has been made can seem unstable, most of all where that element is among its competing phases. In our tests, the formation energies of CoSb, Co₂P, Zr₂Co, HfCo₂, FeGe, FeSi and Cr₃Si lay about 0.1 to 0.2 eV per atom above measured ones, but those of Pt's alloys with Cr or Fe (CrPt₃, FePt, FePt₃ and Fe₃Pt) lay about as far below."], "caution": "Some of these results are doubtful; see the notes after them.", "values": {"formation_energy_eV_per_atom": -1.176, "energy_above_hull_meV_per_atom": 41, "cohesive_energy_eV_per_atom": 5.37, "band_gap_eV": 0.14, "gap_is_direct": true, "least_direct_gap_eV": 0.14, "density_g_per_cm3": 8.45, "volume_Å3_per_atom": 18.71, "magnetic_order": "none", "formation_energy_with_spin_orbit_eV_per_atom": -1.176, "band_gap_with_spin_orbit_eV": 0.11, "least_direct_gap_with_spin_orbit_eV": 0.13, "dimensions_of_bonding": 3, "is_polar": true, "nearest_neighbours_Å": {"Co–As": 2.42, "Hf–Co": 2.57, "Y–As": 2.9}, "neighbours": {"Y": "6 As (3 at 2.90 and 3 at 2.93 Å), 3 Co at 3.33 Å and 1 Hf at 3.45 Å [YAs₆ octahedron]", "Hf": "3 Co at 2.57 Å, 6 As (3 at 2.72 and 3 at 2.90 Å) and 1 Y at 3.45 Å [HfAs₆ octahedron, angles 88 to 96°]", "Co": "4 As (3 at 2.42 and 1 at 2.47 Å) and 3 Hf at 2.57 Å [CoAs₄ tetrahedron, angles 106 to 113°]", "As1": "1 Co at 2.47 Å, 3 Hf at 2.72 Å and 3 Y at 2.93 Å", "As2": "3 Co at 2.42 Å, 3 Y at 2.90 Å and 3 Hf at 2.90 Å"}, "lowest_mixture_of_other_formulas": [{"formula": "HfCoAs", "space_group": "F-43m", "share_of_atoms": 0.6, "formation_energy_eV_per_atom": -0.818, "structure_is_from": "Alexandria"}, {"formula": "YAs", "space_group": "Fm-3m", "share_of_atoms": 0.4, "formation_energy_eV_per_atom": -1.816, "structure_is_from": "the Materials Project"}], "energy_above_that_mixture_meV_per_atom": 41}, "structure": {"cell": {"a": 4.037, "c": 13.252}, "sites": [["Y", "2b", "1/3", "2/3", 0], ["Hf", "2b", "1/3", "2/3", 0.2605], ["Co", "2a", 0, 0, 0.1797], ["As", "2a", 0, 0, 0.366], ["As", "2b", "1/3", "2/3", 0.6299]], "relaxed_in": "r²SCAN", "before_relaxation": {"source": "a calculated one, made by putting other elements into a structure from the Materials Project or the Crystallography Open Database and relaxing it with the learned potential PET-OMat", "space_group": "P6_3mc", "cell": {"a": 4.059, "c": 13.231}, "sites": [["Y", "2b", "1/3", "2/3", 0], ["Hf", "2b", "1/3", "2/3", 0.2612], ["Co", "2a", 0, 0, 0.1764], ["As", "2a", 0, 0, 0.3672], ["As", "2b", "1/3", "2/3", 0.63]]}}, "notes_on_the_results": {"notes": ["With a gap as narrow as this crystal's, r²SCAN can put the wrong valley lowest, as it does in Ge.", "Through its 6 As, Y shares a face with 1 Hf, edges with 6 Y, 3 Hf and 3 Co, and corners with 9 Hf and 6 Co. Through its 6 As, Hf shares faces with 1 Y and 3 Co, edges with 3 Y and 6 Hf, and corners with 9 Y and 3 Co. Through its 4 As, Co shares faces with 3 Hf, edges with 3 Y, and corners with 6 Y, 3 Hf and 6 Co (Co–As–Co 113°).", "The formation energy is relative to hcp Y (ferromagnetic in r²SCAN, unlike the real metal; the moments lower that metal by about 40 meV per Y atom), hcp Hf, ferromagnetic fcc Co (lower in r²SCAN than its usual form) and black As (not its usual form).", "No moments survive from a start with parallel spins.", "The band gap is direct, at a point near k = (0.07, 0.07, 0). Here k is in the reciprocal axes of the conventional cell.", "Spin–orbit coupling changes the gap by at most a third, and on average narrows the direct gaps by under a third of the least one, so the bands are taken not to be inverted by it.", "In r²SCAN, a gap as narrow as this crystal's is often half the real one, or less."]}, "run_times": {"relaxation_and_ground_state": ["r²SCAN single point, 6 runs (10 atoms): from 9 s (72 k-points, light settings) to 26 s (400 k-points) on 4 vCPUs (AMD EPYC), summing to 98 s.", "r²SCAN relaxation (10 atoms, 147 k-points, 5 steps): 26 s on 4 vCPUs (AMD EPYC).", "r²SCAN single point with band energies, 3 runs (10 atoms, 192 k-points): from 17 s (bands at 19 k-points) to 26 s (bands at 79 k-points) on 4 vCPUs (AMD EPYC), summing to 61 s.", "r²SCAN+SOC single point with band energies (10 atoms, 72 k-points, bands at 9 k-points): 36 s on 4 vCPUs (AMD EPYC).", "r²SCAN+SOC single point with band energies (10 atoms, 72 k-points, with a search for the band edges over many further k-points): 25 s on 16 vCPUs (AMD EPYC).", "Together these used 21 vCPU-minutes."]}}